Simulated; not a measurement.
{"step": "Mo(NH2)I4* + H* → Mo(NH2)I3* + HI*", "face": "β-Mo₂N(001)", "about": "Part of a network of reactions for the thermal atomic layer deposition of Mo2N on itself. The slab was cut from the crystal at rev-vdW-DF2's lattice (a = 4.244, c = 7.987 Å), and is 10.3 Å thick, with its lowest 67% of atoms held and Mo and N outermost. In rev-vdW-DF2 it had the lowest surface energy of 12 endings with the film's own formula, of 8 low-index faces that aren't polar, each in its smallest cell. In rev-vdW-DF2's tests of this slab with Cl, CO and an adatom, a finer k-mesh than the energies' moved an energy of adsorption by up to 0.03 eV (1.3%), a wider cell (where the site was the same) by 0.01 eV (0.4%), and more held layers by 0.01 eV (0.6%), where the percentages are of those energies' mean size. In rev-vdW-DF2 3.5% of the bulk crystal's phonon modes are imaginary, down to 125i cm⁻¹, so it may distort, though this slab didn't. By that functional's static energies this ending would take up more N wherever the film is stable, so a lone fragment here binds to a face that would probably be partly covered. Vibrations are taken on a rigid slab, so by the reduced mass the stretch of a bond to one of its N, other than H's, can be a quarter or more too low. The film is taken to be this form of the crystal, though it may grow in another, or be amorphous.", "method": "Plane-wave PAW DFT in our DFT code. rev-vdW-DF2 made the structures and vibrations, from starts that learned potentials proposed, and r²SCAN+rVV10, optB88-vdW and RPBE are single points on those structures. optB88-vdW is close kin to rev-vdW-DF2, so their agreement shows little, and RPBE has no dispersion, so it binds large fragments too weakly. A star marks what is adsorbed. Each fragment is alone in its cell on a clean face, where a film that grows is crowded and rough. Energies are electronic, with no zero-point energy unless they say so. The slab is Mo72N36, with its lowest 72 atoms held, in a cell of 1.08 nm² by 27.5 Å, with a dipole correction. Its k-mesh is 2×2 shifted for structures and 3×3 shifted for energies, which are extrapolated from a Gaussian smearing of 0.2 eV. Each energy had a search for lower electronic states. rev-vdW-DF2's also tested for a magnet, and the other methods have spin only where it found one. Reactants and products are each at their lowest found, and apart, from runs that aren't among those timed here.", "search": "The learned potential PET-MAD began 36 scans and 80 guesses with the bonds half made, and refined the lowest.", "known_errors": ["Against 9 binding energies of H, O and small molecules on Ru, Rh and Ir, derived from measurements, the mean absolute error was 0.33 eV (29% of the mean size) in rev-vdW-DF2, 0.49 (43%) in r²SCAN+rVV10, 0.33 (29%) in optB88-vdW and 0.29 (25%) in RPBE. In rev-vdW-DF2, all of them were too strong. RPBE's error is mostly that of NH₃ and two alkanes, which it binds too weakly or not at all. In rev-vdW-DF2, 7 differences between them of over 0.2 eV (0.61 on average) were 25% off, and 100% had the right sign. So rev-vdW-DF2 missed our pass mark (0.2 eV and 25%, with differences under 50% off and 85% right in sign). Trends between faces are barely tested. No measured case had a halogen, a precursor or a large ligand, or was on Mo or a compound.", "In all 26 whole reactions that were checked against tabulated enthalpies (of metal halides, carbonyls and RuO₄), all four methods put the way from the gaseous precursor to the film too far uphill, by a mean 1.6 to 1.9 eV a molecule (47% to 57% of the mean size). Their spread doesn't show this error, and how it's shared among the steps is unknown.", "A random 162 steps were searched again on PET-MAD alone, about three times as hard and from another seed. In rev-vdW-DF2 its top was over 0.1 eV lower (about 14% of a typical barrier) in 24, and that much higher in 11. Only 10 of the lower ones were converged saddles that lead to the products, and those were at most 0.5 eV lower.", "As a test of the program alone, VASP made r²SCAN+rVV10 single points on the same structures for 1099 steps of smaller fragments without spin. Its barriers differed from our DFT code's by a mean 0.004 eV (0.6% of their mean size), and by at most 0.03."], "outcome": "Its barrier is unknown, which doesn't show that the step is slow. The search with the potential found no path from these reactants to these products.", "reaction_energy_eV": {"rev-vdW-DF2": 1.15, "r²SCAN+rVV10": 1.18, "optB88-vdW": 1.1, "RPBE": 1.18, "range": "0.08 eV, 7% of their mean size (0.08 eV without RPBE)", "signs": "agree"}, "doubts": ["Some of these results are doubtful; see the notes after them."], "notes_on_the_results": {"doubts": ["Mo(NH2)I3* had the program's warning on its electronic state: density in vacuum."]}, "run_times": ["a search for a fragment's poses with the learned potential PET-MAD (116 atoms): 1,170 s on 16 vCPUs (AMD EPYC).", "a search for a step's saddles with the learned potential PET-MAD (117 atoms): 2,165 s on 16 vCPUs (AMD EPYC)."]}